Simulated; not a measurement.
{"material": "amorphous SiO₂/largely crystalline HfO₂ with an oxide layer of 75% Ti and 25% Ga", "family": "dipole layers between amorphous silica and largely crystalline hafnia", "design": {"dopant": "Ga", "codopant": "Ti", "share": 75}, "added_cations_1e14_per_cm2": {"Ga": 1.81, "Ti": 5.44}, "method": "Learned potentials made this structure. NEP89 quenched the two films, and PET-MAD relaxed them, and then, with every mass set to 25 u, melted the middle of the stack at 5000 K, held it at 3200 K for 4.5 ps, cooled it to 1400 K in 9 ps and then to 100 K, and relaxed it. r²SCAN at 500 eV (PAW, Γ point, dipole correction) then relaxed it for up to 12 steps, towards 0.12 eV/Å. Atoms tagged 0 stayed where the potentials put them, and those tagged 2 moved as one body. The undoped stacks' and crystalline oxides' values were calculated beforehand in the DFT code, with the same PAW files. A threshold shift is the vacuum step of a blank, which is the same stack with a layer of HfO₂, less this stack's.", "check_against_measurements": "This method missed its check: for six elements, differences between mean shifts were 0.32 V off, where 0.25 was allowed and predicting no change gives 0.44. That supports a large change's direction, and not its size. The other quantities are unchecked. No measured shift was compared for Ga. Measured with Ti alone, in other stacks: about +0.25 V for 1 nm of its oxide (Maeng et al., Applied Physics Letters 96, 082905, 2010).", "limits": "There is no silicon channel, gate metal or fixed charge, and the layer was put at the interface by hand. The potentials have no explicit long-range electrostatics. PET-MAD's energies favour large dipoles more than r²SCAN's do, so it probably exaggerates differences between layers. The slab's free faces can set its gap. The melt's height is fixed by an assumed volume for each oxide, which the added thickness mostly repeats.", "note": "This is one small glass. Its step scatters from glass to glass by 0.6 to 1.2 V, depending on the layer, so only the mean of many is a prediction. A state's shares are as the DFT code divides it among the atoms, and another division would give other shares.", "zero_of_the_shifts": "The blank only adds HfO₂ to HfO₂, which should shift nothing, yet its vacuum step lies 0.26 ± 0.05 V from that of the stack with no layer, for an unknown cause. So the zero of these shifts is unsure by about that much, and those from the blank were mostly more negative than the measured ones.", "threshold_shift_of_all_cells_V": {"mean": 0.003, "standard_error": 0.065, "cells": 126, "mean_from_the_stack_with_no_layer": 0.259}, "r2SCAN": {"vacuum_step_hafnia_less_silica_eV": -1.144, "slab_gap_eV": 2.88, "highest_filled_state_shares": {"O": 0.95, "Si": 0.0, "Hf": 0.04, "Ti": 0.0, "Ga": 0.0}, "lowest_empty_state_shares": {"O": 0.19, "Si": 0.0, "Hf": 0.03, "Ti": 0.78, "Ga": 0.0}, "threshold_shift_V": -0.44, "largest_force_left_eV_per_angstrom": 0.051, "dopants": {"Ga": {"effective_coordination_number": 3.48, "oxygen_bond_angstrom": 1.829, "share_of_its_oxygens_on_Si": 0.0, "share_of_its_oxygens_on_Hf": 0.67}, "Ti": {"effective_coordination_number": 4.6, "oxygen_bond_angstrom": 1.887, "share_of_its_oxygens_on_Si": 0.18, "share_of_its_oxygens_on_Hf": 0.68}}, "Si_O_Si_bridges": 45, "oxygens_on_one_Si": 6, "O_O_bonds": 0}, "structure_from_the_learned_potentials": {"cell_angstrom": [10.5, 10.5, 29.0], "elements": "O O Si O O O O Si O O O Si O O O Si O Si Si O O O O O O O Si O Si Si O O O Si O O Si O Si O Si O O O O Si O O Si O Si O O O O Si O O Si O O Si Si O O Si Si O Si Si O O O Hf O Hf O Hf Hf Hf Hf Hf O O O O O Hf O O O O O O O Hf O Hf O Hf O Hf O O Hf O Hf O Hf O O O Hf O O O O Hf O O O O O Hf O Hf Hf O O O Hf O Hf O O O O Hf O Hf O O O O Ti O O O O O O O O O Ga O Ga Ti Ti Ti O O O Ti Ti O O", "tags": "01110110011110011111010011011001010100000110011000001100011110110000110111122212122222121112121122212221112212111122212212121121121111112222212111111111111111111111111", "positions_angstrom": [[8.967, 6.445, 8.386], [9.842, 2.675, 11.419], [0.792, 2.035, 11.126], [5.088, 6.544, 10.091], [9.405, 0.626, 8.272], [9.21, 7.664, 12.437], [9.291, 5.044, 10.565], [9.169, 3.607, 6.517], [5.308, 5.463, 5.558], [5.638, 3.164, 13.677], [8.676, 0.155, 10.845], [7.624, 7.819, 12.011], [10.008, 6.388, 15.991], [7.286, 8.563, 8.15], [1.901, 3.538, 7.799], [0.139, 8.369, 12.924], [7.609, 3.78, 12.127], [2.017, 4.291, 9.2], [9.759, 10.418, 9.671], [2.785, 9.281, 9.754], [4.008, 9.13, 7.639], [3.578, 4.719, 9.343], [6.119, 5.39, 7.991], [0.86, 5.498, 9.059], [3.746, 7.773, 11.9], [7.668, 1.324, 13.078], [3.455, 10.267, 8.634], [7.188, 9.305, 12.501], [2.868, 9.07, 11.362], [6.698, 5.622, 6.439], [3.082, 10.198, 5.477], [0.59, 0.698, 10.208], [2.336, 0.606, 7.81], [7.463, 0.267, 11.878], [7.866, 4.524, 6.092], [0.306, 1.223, 15.362], [9.377, 0.523, 6.645], [7.292, 7.122, 6.083], [1.704, 3.716, 6.196], [3.676, 7.601, 5.343], [1.979, 0.696, 6.216], [7.71, 5.484, 15.818], [4.421, 1.809, 19.098], [3.804, 6.419, 7.523], [4.608, 0.813, 9.157], [4.265, 3.518, 12.805], [6.196, 0.808, 11.079], [8.884, 2.026, 6.193], [8.414, 7.812, 9.06], [9.402, 3.874, 8.102], [4.685, 5.792, 8.714], [0.396, 0.261, 6.068], [1.653, 3.213, 10.372], [3.736, 10.45, 11.688], [2.661, 4.949, 5.633], [9.754, 5.168, 9.007], [0.123, 4.007, 5.835], [1.411, 1.596, 12.552], [7.207, 2.836, 13.375], [9.948, 10.431, 17.504], [7.646, 7.572, 10.431], [7.172, 8.71, 6.516], [9.192, 4.084, 11.862], [4.268, 2.508, 11.501], [8.358, 9.813, 6.147], [4.127, 9.036, 6.022], [3.829, 6.07, 5.94], [2.122, 2.226, 5.64], [4.86, 6.56, 11.713], [4.638, 1.043, 10.852], [5.762, 9.239, 5.85], [9.707, 8.812, 9.345], [5.934, 2.607, 16.745], [9.022, 0.275, 19.486], [5.331, 9.511, 15.052], [3.869, 9.458, 22.122], [0.368, 5.576, 23.602], [2.116, 1.621, 23.225], [1.462, 6.747, 15.471], [7.365, 4.214, 22.132], [5.779, 5.384, 19.592], [2.118, 6.873, 23.23], [9.107, 5.624, 21.65], [7.369, 8.021, 23.657], [9.105, 0.373, 21.639], [0.367, 8.019, 23.653], [3.848, 4.592, 19.965], [0.367, 4.21, 22.127], [0.124, 4.569, 19.945], [4.59, 4.894, 15.557], [7.423, 9.62, 19.996], [5.62, 8.343, 21.841], [2.728, 5.81, 17.292], [2.116, 5.623, 21.647], [6.506, 7.757, 17.096], [0.765, 8.834, 18.283], [7.365, 2.768, 23.655], [7.367, 9.459, 22.122], [9.114, 3.097, 21.838], [9.047, 3.485, 18.913], [9.116, 8.343, 21.838], [0.366, 9.458, 22.124], [7.362, 0.326, 23.596], [6.228, 10.258, 17.748], [0.82, 1.742, 17.392], [0.924, 6.978, 19.196], [9.113, 1.623, 23.224], [5.615, 3.097, 21.841], [9.509, 4.485, 15.294], [5.618, 5.625, 21.648], [1.863, 3.529, 17.996], [0.944, 7.208, 13.694], [4.603, 6.655, 16.917], [7.747, 1.822, 18.902], [3.868, 0.324, 23.595], [2.119, 3.094, 21.836], [0.367, 2.767, 23.648], [9.26, 6.585, 19.73], [5.614, 0.374, 21.637], [3.868, 8.018, 23.652], [10.298, 1.915, 19.249], [2.117, 8.344, 21.838], [7.153, 6.998, 19.735], [5.619, 6.872, 23.235], [4.115, 9.459, 19.97], [2.855, 3.911, 16.119], [5.615, 1.619, 23.225], [5.89, 5.094, 17.598], [7.826, 3.286, 14.806], [0.359, 0.326, 23.595], [5.816, 8.655, 19.097], [9.732, 3.225, 16.976], [2.031, 5.17, 19.257], [4.639, 6.948, 18.959], [3.502, 7.328, 15.167], [10.16, 9.598, 13.874], [7.364, 5.577, 23.612], [9.116, 6.874, 23.234], [3.864, 2.766, 23.654], [3.867, 4.21, 22.129], [2.114, 0.371, 21.642], [2.504, 1.968, 16.136], [3.867, 5.576, 23.604], [7.425, 4.231, 20.019], [9.549, 10.225, 15.496], [1.38, 8.54, 16.379], [4.334, 5.098, 12.313], [8.474, 8.547, 15.769], [9.765, 4.562, 13.301], [4.063, 8.71, 17.266], [1.905, 0.186, 18.333], [2.702, 10.355, 14.465], [0.107, 9.581, 20.039], [3.12, 3.133, 13.928], [6.003, 1.564, 18.284], [8.842, 5.481, 18.197], [3.28, 0.504, 19.487], [6.775, 9.539, 16.104], [1.941, 1.426, 14.296], [3.595, 9.12, 15.578], [7.92, 0.415, 15.573], [6.319, 6.888, 12.447], [9.276, 8.023, 18.242], [6.255, 4.108, 15.925], [8.404, 6.99, 16.82], [1.31, 8.928, 11.884], [1.226, 4.643, 15.32]]}, "structure_after_r2SCAN": {"cell_angstrom": [10.5, 10.5, 29.0], "elements": "O O Si O O O O Si O O O Si O O O Si O Si Si O O O O O O O Si O Si Si O O O Si O O Si O Si O Si O O O O Si O O Si O Si O O O O Si O O Si O O Si Si O O Si Si O Si Si O O O Hf O Hf O Hf Hf Hf Hf Hf O O O O O Hf O O O O O O O Hf O Hf O Hf O Hf O O Hf O Hf O Hf O O O Hf O O O O Hf O O O O O Hf O Hf Hf O O O Hf O Hf O O O O Hf O Hf O O O O Ti O O O O O O O O O Ga O Ga Ti Ti Ti O O O Ti Ti O O", "tags": "01110110011110011111010011011001010100000110011000001100011110110000110111122212122222121112121122212221112212111122212212121121121111112222212111111111111111111111111", "positions_angstrom": [[8.967, 6.445, 8.386], [9.86, 2.665, 11.331], [0.817, 2.036, 11.063], [5.114, 6.578, 10.063], [9.405, 0.626, 8.272], [9.26, 7.685, 12.424], [9.312, 5.079, 10.557], [9.169, 3.607, 6.517], [5.308, 5.463, 5.558], [5.729, 3.16, 13.601], [8.724, 0.142, 10.829], [7.671, 7.846, 12.013], [10.19, 6.483, 15.854], [7.286, 8.563, 8.15], [1.901, 3.538, 7.799], [0.199, 8.403, 12.854], [7.686, 3.818, 12.101], [2.023, 4.307, 9.188], [9.793, 10.404, 9.65], [2.811, 9.271, 9.74], [4.008, 9.13, 7.639], [3.58, 4.736, 9.35], [6.119, 5.39, 7.991], [0.86, 5.498, 9.059], [3.798, 7.8, 11.882], [7.756, 1.355, 13.032], [3.455, 10.267, 8.634], [7.252, 9.331, 12.514], [2.916, 9.088, 11.339], [6.698, 5.622, 6.439], [3.082, 10.198, 5.477], [0.632, 0.686, 10.167], [2.336, 0.606, 7.81], [7.516, 0.279, 11.856], [7.866, 4.524, 6.092], [0.462, 1.345, 15.243], [9.377, 0.523, 6.645], [7.292, 7.122, 6.083], [1.704, 3.716, 6.196], [3.676, 7.601, 5.343], [1.979, 0.696, 6.216], [7.896, 5.605, 15.658], [4.616, 1.934, 18.953], [3.804, 6.419, 7.523], [4.608, 0.813, 9.157], [4.38, 3.552, 12.715], [6.242, 0.795, 11.056], [8.884, 2.026, 6.193], [8.414, 7.812, 9.06], [9.402, 3.874, 8.102], [4.685, 5.792, 8.714], [0.396, 0.261, 6.068], [1.684, 3.217, 10.344], [3.777, 10.471, 11.66], [2.661, 4.949, 5.633], [9.754, 5.168, 9.007], [0.123, 4.007, 5.835], [1.468, 1.64, 12.48], [7.303, 2.862, 13.339], [10.16, 10.539, 17.36], [7.658, 7.597, 10.437], [7.172, 8.71, 6.516], [9.264, 4.083, 11.816], [4.349, 2.538, 11.427], [8.358, 9.813, 6.147], [4.127, 9.036, 6.022], [3.829, 6.07, 5.94], [2.122, 2.226, 5.64], [4.918, 6.6, 11.685], [4.688, 1.05, 10.824], [5.762, 9.239, 5.85], [9.724, 8.8, 9.325], [6.027, 2.731, 16.622], [9.253, 0.398, 19.33], [5.517, 9.634, 14.888], [4.12, 9.606, 21.951], [0.619, 5.724, 23.431], [2.367, 1.769, 23.054], [1.645, 6.829, 15.346], [7.616, 4.362, 21.961], [6.006, 5.536, 19.432], [2.368, 7.021, 23.059], [9.358, 5.772, 21.479], [7.62, 8.169, 23.486], [9.356, 0.521, 21.468], [0.618, 8.167, 23.481], [4.092, 4.729, 19.795], [0.618, 4.358, 21.956], [0.355, 4.698, 19.777], [4.773, 5.023, 15.395], [7.659, 9.758, 19.831], [5.871, 8.491, 21.67], [2.948, 5.914, 17.147], [2.367, 5.771, 21.475], [6.696, 7.884, 16.944], [0.993, 8.945, 18.123], [7.616, 2.916, 23.483], [7.618, 9.607, 21.951], [9.364, 3.245, 21.667], [9.268, 3.604, 18.776], [9.367, 8.491, 21.667], [0.617, 9.606, 21.952], [7.612, 0.474, 23.425], [6.403, 10.381, 17.604], [1.025, 1.849, 17.263], [1.159, 7.087, 19.008], [9.364, 1.771, 23.053], [5.866, 3.245, 21.669], [9.681, 4.568, 15.193], [5.869, 5.773, 21.477], [2.079, 3.631, 17.858], [1.035, 7.247, 13.594], [4.793, 6.792, 16.755], [7.958, 1.947, 18.729], [4.119, 0.472, 23.424], [2.37, 3.242, 21.664], [0.618, 2.915, 23.476], [9.489, 6.7, 19.555], [5.865, 0.522, 21.465], [4.118, 8.166, 23.481], [10.518, 2.037, 19.118], [2.368, 8.492, 21.667], [7.39, 7.138, 19.563], [5.87, 7.02, 23.064], [4.342, 9.593, 19.805], [3.058, 3.995, 15.987], [5.866, 1.767, 23.054], [6.093, 5.237, 17.44], [7.954, 3.362, 14.738], [0.61, 0.474, 23.424], [6.051, 8.783, 18.957], [9.936, 3.328, 16.848], [2.264, 5.284, 19.098], [4.87, 7.092, 18.797], [3.683, 7.428, 15.001], [10.266, 9.677, 13.763], [7.615, 5.725, 23.441], [9.367, 7.022, 23.063], [4.115, 2.914, 23.483], [4.118, 4.358, 21.958], [2.365, 0.519, 21.471], [2.691, 2.051, 16.01], [4.118, 5.724, 23.433], [7.663, 4.385, 19.854], [9.712, 10.348, 15.386], [1.558, 8.63, 16.211], [4.422, 5.129, 12.259], [8.646, 8.681, 15.642], [9.921, 4.559, 13.212], [4.231, 8.826, 17.088], [2.123, 0.296, 18.178], [2.825, 10.431, 14.334], [0.333, 9.693, 19.872], [3.228, 3.204, 13.825], [6.202, 1.684, 18.147], [9.049, 5.592, 18.032], [3.478, 0.634, 19.354], [6.948, 9.656, 15.961], [2.078, 1.514, 14.191], [3.778, 9.217, 15.394], [8.091, 0.556, 15.497], [6.361, 6.924, 12.446], [9.503, 8.131, 18.075], [6.417, 4.233, 15.82], [8.597, 7.103, 16.666], [1.354, 8.957, 11.812], [1.414, 4.73, 15.221]]}, "run_times": ["melt and quench of 2 cells with the learned potential PET-MAD, 64 runs (167 atoms): 2,525 to 5,817 s each on 4 vCPUs (AMD EPYC, Intel Xeon).", "r²SCAN relaxation, 128 runs (167 atoms): 104 to 1,191 s each on 16 vCPUs (AMD EPYC, Intel Xeon).", "HSE06 single point, 4 runs (167 atoms): 773 to 1,158 s each on 16 vCPUs (Intel Xeon)."]}